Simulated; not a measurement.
{"formula": "Ca2SnO4", "space_group": "Pccn", "property": "refractive index and optical absorption", "method": {"name": "r²SCAN by independent particles, moved to HSE06's gap, without excitons, local fields, phonons or spin–orbit coupling", "program": "dft", "known_error": "In our tests on 54 crystals with direct gaps over 1.2 eV, it missed the refractive index measured below the gap by 3% on average, while Abbe numbers were about a quarter too high, and absorption near the edge was often only half the measured."}, "notes": ["The remaining notes are on the crystal's structure and ground state.", "The gap in r²SCAN is typically 20 to 30% too narrow, by our tests."], "structure": {"cell": {"a": 5.702, "b": 5.728, "c": 11.631}, "sites": [["Ca", "8e", 0.0282, 0.0189, 0.3499], ["Sn", "4a", 0, 0, 0], ["O", "4c", 0.25, 0.25, 0.0458], ["O", "4d", 0.25, 0.75, 0.4855], ["O", "8e", 0.0504, 0.0766, 0.8307]], "relaxed_in": "r²SCAN", "starting_structure": "a guess, made by putting other elements into another crystal's structure, and relaxing or resizing it with learned potentials"}, "values": {"refractive_index_at_long_wavelengths": 1.85, "electronic_permittivity": 3.42, "refractive_index_at_589_nm": 1.88, "refractive_index_at_589_nm_by_polarisation": {"along a": 1.87, "along b": 1.88, "along c": 1.89}, "birefringence_at_long_wavelengths": 0.019, "birefringence_at_589_nm": 0.019, "abbe_number": 40, "onset_of_direct_absorption_at_1_per_μm_eV": 4.91, "onset_above_band_gap_eV": 0.14, "onset_of_direct_absorption_at_10_per_μm_eV": 5.74, "direct_absorption_at_589_nm_per_μm": 0, "efficiency_of_an_ideal_solar_cell_0.5_μm_thick_by_direct_absorption_percent": 0.0}, "ground_state": {"method": "r²SCAN", "program": "dft", "energy_above_hull_meV_per_atom": 74, "magnetic_order": "none"}, "notes_on_the_results": {"notes": ["Every transition is moved up by 0.91 eV, which makes the least direct gap 4.80 eV, as in HSE06. The band gap in HSE06 is 4.77 eV, and without phonons nothing is absorbed between the two.", "The transition across r²SCAN's least direct gap, at Γ, is forbidden or nearly so: its Kane energy 2|p|²/m is under 0.01 eV. The first transition at that point whose mean Kane energy is 1 eV or more lies 0.10 eV higher.", "Some polarisation reaches 1 per μm at 4.86 eV, and at 5.24 eV all of them do, a spread of 0.38 eV. By axis, it is first reached at 4.86 eV along a, 4.93 eV along b and 5.24 eV along c.", "Up to 12 eV, the mean ε₂, smoothed by 0.1 eV, has peaks of 5.0 at 8.5 eV and 4.9 at 10.1 eV.", "The onsets share the error of HSE06's gap. In our tests on crystals other than halides to which it gave 4 to 6 eV, HSE06 missed 14 measured band gaps by 0.4 eV on average, nearly always too narrow, and 28 edges of absorption by as much, either way.", "The remaining notes are on the crystal's structure and ground state.", "The crystal lies 74 meV per atom above another structure of this formula, a measured one (COD 1529022) in space group Pbam."]}, "run_times": {"this_property": ["HSE06 single point with band energies (28 atoms, 18 k-points, bands at 9 k-points): 26 s on 16 vCPUs (AMD EPYC).", "r²SCAN single point with independent-particle optics (28 atoms, 48 k-points, 24-point k-mesh for the optics, 239 bands, k·p interpolation between the k-points): 2.1 min on 4 vCPUs (AMD EPYC).", "r²SCAN single point with independent-particle optics (28 atoms, 48 k-points, 1 k-point for the optics, 88 empty bands): 45 s on 4 vCPUs (AMD EPYC).", "Together these used 18 vCPU-minutes."]}}